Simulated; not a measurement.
{"formula": "AuSn4Se2S", "space_group": "P2/m", "property": "optical response and colour of a metal", "method": {"name": "r²SCAN+rVV10", "program": "dft", "known_error": "In our tests on 21 metals, its reflectance near 633 nm missed the measured one by 4 percentage points in the median, but by 19 to 28 in copper, TiN and AuAl₂, and in an earlier test by 38 in VN."}, "notes": ["The spectrum is that of independent particles, without local fields or spin–orbit coupling. The free electrons' damping isn't calculated, but taken as 0.1 eV. The transitions between bands are smeared by 0.1 eV, and their lifetimes, which would smooth peaks and dips, are left out.", "A reflectance is a flat surface's at normal incidence, and the colour is that of its mirror reflection in daylight. They and ε are means over polarisations. The film is free-standing and has that mean ε, and the sunlight is AM1.5G. The sphere is far smaller than the wavelength, and a value for a range is a mean over photon energy.", "The lowest plasmon is taken as the first energy at which ε₁ rises through zero with an ε₂ under 2, or under 5 if that zero is sharp. The strongest peak of energy loss can lie far higher. Over 8 eV ε₁ often grazes zero, so the plasmon can be many eV wide, and another zero could have counted. Its energy hasn't been tested against measurement."], "structure": {"cell": {"a": 7.141, "b": 3.993, "c": 7.195, "beta": 107.92}, "sites": [["Au", "1a", 0, 0, 0], ["Sn", "2m", 0.234, 0, 0.7513], ["Sn", "2n", 0.2311, 0.5, 0.2411], ["Se", "1e", 0.5, 0.5, 0], ["Se", "1g", 0.5, 0, 0.5], ["S", "1f", 0, 0.5, 0.5]], "relaxed_in": "r²SCAN+rVV10", "starting_structure": "a calculated one from the Alexandria database"}, "values": {"unscreened_plasma_energy_of_free_electrons_eV": 4.72, "least_unscreened_plasma_energy_over_polarisations_eV": 4.55, "polarisation_of_plasmon_and_onset": "none, as they are those of the mean ε", "lowest_plasmon_eV": 15.81, "interband_onset_eV": null, "reflectance_percent": {"450 nm": 61, "550 nm": 59, "633 nm": 59, "650 nm": 59}, "permittivity_at_633_nm": {"ε1": -3.7, "ε2": 23}, "interband_ε2": {"0.5 eV": 57, "0.75 eV": 40, "1 eV": 33, "1.25 eV": 36, "1.5 eV": 31, "2 eV": 23, "3 eV": 15, "5 eV": 5.4}, "plasmonic_quality_−ε1/ε2_at_633_nm": 0.16, "colour_CIELAB": {"L*": 81, "a*": 0, "b*": -1, "C*": 1}, "sunlight_absorbed_by_an_opaque_piece_percent": 36, "daylight_through_a_10_nm_film_percent": 19, "width_of_hyperbolic_range_eV": 0.0, "absorption_of_a_small_sphere_in_water_um2_per_um3": {"400 to 700 nm": 13, "700 to 1350 nm": 4.5}, "mean_interband_ε2_from_800_to_2500_nm": 37}, "ground_state": {"method": "r²SCAN+rVV10", "program": "dft", "energy_above_hull_meV_per_atom": 77, "magnetic_order": "none"}, "notes_on_the_results": {"notes": ["The free electrons' plasma energy is 4.72 eV (5.0 at 22° from a, 4.6 along b and 4.5 at 40° from c). With the transitions between bands, the lowest plasmon lies at 15.81 eV, where the mean ε₁ rises through zero and ε₂, with the free electrons' part, is 0.53.", "The mean ε₂ of the transitions between bands is already over 1 at 0.3 eV, the lowest energy that is looked at, so no onset is given. A clear window, in which it stays under 1 just above the plasmon, is looked for only where the plasmon lies under 5 eV.", "At 633 nm, by axis, ε is −7.3 + 25i along b, −4.5 + 23i at 44° from a and 0.52 + 21i at 26° from c. Depending on the polarisation, the reflectance runs from 54 to 63%, a contrast of 9 points.", "The absorption of a small sphere of it in water has no strong, clear peak between 0.5 and 5 eV, but rises to 98 μm² per μm³ by 5 eV. The sphere's plasmon needs ε₁ near −3.5 and a small ε₂.", "From 0.83 eV to 1.36 eV, ε₁ is negative for one polarisation and positive for another, and that is the widest of several such stretches. But to count as hyperbolic it has to be larger in size than ε₂ in both, and no such range is 0.05 eV wide. Within that stretch it comes nearest at 1.04 eV, where ε is −31 + 28i at 30° from a and 14 + 38i along b."]}, "run_times": {"this_property": ["r²SCAN+rVV10 single point with independent-particle optics (8 atoms, 300 k-points, 150-point k-mesh for the optics, 113 bands, k·p interpolation between the k-points): 41 s on 16 vCPUs (AMD EPYC)."]}}